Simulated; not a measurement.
{"material": "amorphous SiO₂/largely crystalline HfO₂ with an oxide layer of Sn, at 10.9×10¹⁴ cations/cm²", "family": "thinner and thicker dipole layers between amorphous silica and largely crystalline hafnia", "design": {"dopant": "Sn", "codopant": null, "share": 50, "cations": 12}, "added_cations_1e14_per_cm2": {"Sn": 10.88}, "method": "Learned potentials made this structure. NEP89 quenched the two films, and PET-MAD relaxed them, and then, with every mass set to 25 u, melted the middle of the stack at 5000 K, held it at 3200 K for 4.5 ps, cooled it to 1400 K in 9 ps and then to 100 K, and relaxed it. r²SCAN at 500 eV (PAW, Γ point, dipole correction) then relaxed it for up to 12 steps, towards 0.12 eV/Å. Atoms tagged 0 stayed where the potentials put them, and those tagged 2 moved as one body. The undoped stacks' and crystalline oxides' values were calculated beforehand in the DFT code, with the same PAW files. A threshold shift is the vacuum step of a blank, which is the same stack with a layer of HfO₂, less this stack's. The blank's layer has as many cations as this one. What HSE06 adds to the blank is taken from a blank with eight. No cell was tested for whether bonds still join the silica to the hafnia.", "check_against_measurements": "At this dose the method failed its check. With La, Al and Y, mean shifts from the blank were 0.37 V off, where predicting no shift gives 0.29, though the three came out in the measured order. From the stack with no layer, which wasn't the check's zero, they were 0.20 V off. The measured values were interpolated or scaled from other doses, and the other elements and quantities are unchecked at this one. No measured shift was compared for Sn.", "limits": "There is no silicon channel, gate metal or fixed charge, and the layer was put at the interface by hand. The potentials have no explicit long-range electrostatics. PET-MAD's energies favour large dipoles more than r²SCAN's do, so it probably exaggerates differences between layers. The slab's free faces can set its gap. The melt's height is fixed by an assumed volume for each oxide, which the added thickness mostly repeats.", "note": "This is one small glass. Its step scatters from glass to glass by 0.6 to 1.2 V, depending on the layer, so only the mean of many is a prediction. A state's shares are as the DFT code divides it among the atoms, and another division would give other shares.", "zero_of_the_shifts": "The blank only adds HfO₂ to HfO₂, which should shift nothing, yet its vacuum step lies 0.41 ± 0.05 V from that of the stack with no layer, for an unknown cause. So the zero of these shifts is unsure by about that much, and those from the blank were mostly more negative than the measured ones.", "threshold_shift_of_all_cells_V": {"mean": 0.073, "standard_error": 0.07, "cells": 122, "mean_from_the_stack_with_no_layer": 0.473}, "r2SCAN": {"vacuum_step_hafnia_less_silica_eV": -1.733, "slab_gap_eV": 2.596, "highest_filled_state_shares": {"Si": 0.01, "O": 0.97, "Hf": 0.01, "Sn": 0.02}, "lowest_empty_state_shares": {"Si": 0.02, "O": 0.6, "Hf": 0.03, "Sn": 0.35}, "threshold_shift_V": -0.11, "largest_force_left_eV_per_angstrom": 0.109, "dopants": {"Sn": {"effective_coordination_number": 5.28, "oxygen_bond_angstrom": 2.055, "share_of_its_oxygens_on_Si": 0.24, "share_of_its_oxygens_on_Hf": 0.51}}, "Si_O_Si_bridges": 44, "oxygens_on_one_Si": 8, "O_O_bonds": 0}, "structure_from_the_learned_potentials": {"cell_angstrom": [10.5, 10.5, 31.0], "elements": "Si O O O O Si O Si O O O O O O O O Si O O O O Si Si O Si Si Si Si O O O O O O O O O Si O O O Si Si O O O Si O Si Si Si Si O O Si O O O O O O O Si Si O O Si Si O Si O O Hf O O O Hf O O Hf O Hf Hf Hf O O O Hf Hf Hf O O O O O O O O O O O Hf O Hf Hf O O O Hf Hf O Hf O Hf O O O O O Hf Hf O O O O O Hf O O O O Hf Hf O Hf O O O O O O O Hf Hf O O O Sn Sn O O O Sn Sn Sn O O O O Sn Sn O O O Sn Sn O O O O Sn O O O O O Sn O O Sn", "tags": "111110011001101000000000011101110111111111001001100110110110101100000001212111111121211212121212122122221121111111212222212221112212211122221222111111111111111111111111111111111111", "positions_angstrom": [[2.584, 9.733, 10.992], [2.882, 6.421, 14.602], [1.318, 7.958, 20.274], [3.234, 5.792, 11.933], [3.942, 10.412, 10.466], [8.188, 0.898, 6.942], [1.486, 5.811, 5.294], [4.642, 2.785, 12.16], [2.489, 8.147, 10.76], [5.612, 6.841, 7.29], [10.018, 4.666, 8.553], [8.319, 3.357, 10.177], [0.379, 3.014, 11.372], [2.063, 1.444, 7.914], [7.597, 10.008, 12.987], [3.98, 1.221, 5.965], [5.26, 0.381, 6.536], [0.76, 6.857, 7.609], [5.217, 0.581, 8.136], [10.128, 4.132, 6.046], [8.543, 2.496, 7.269], [6.962, 6.324, 8.089], [1.515, 7.2, 6.203], [6.756, 0.891, 6.13], [4.861, 9.972, 9.244], [2.061, 6.647, 11.158], [9.581, 2.38, 10.565], [1.084, 10.413, 13.42], [9.312, 0.175, 5.968], [5.231, 1.371, 12.633], [7.566, 4.828, 12.139], [1.084, 6.594, 12.487], [3.102, 7.544, 6.416], [8.709, 9.248, 10.611], [9.034, 9.866, 18.31], [2.39, 10.167, 12.517], [6.252, 9.432, 9.864], [1.583, 2.904, 12.447], [1.4, 10.452, 10.183], [10.287, 1.703, 9.253], [6.723, 5.429, 9.518], [5.291, 4.364, 14.679], [1.259, 4.335, 6.007], [4.125, 8.691, 8.551], [1.532, 5.825, 9.874], [7.865, 5.227, 7.223], [2.407, 1.551, 6.283], [9.314, 3.406, 13.7], [8.114, 4.494, 13.643], [0.943, 5.465, 8.43], [9.067, 4.085, 7.302], [7.745, 9.173, 9.295], [5.641, 3.433, 11.004], [0.387, 9.993, 7.833], [8.801, 10.207, 11.956], [1.087, 1.661, 13.585], [1.448, 0.438, 5.587], [8.877, 1.243, 11.458], [5.609, 5.93, 14.528], [7.754, 7.709, 8.521], [1.624, 4.374, 20.428], [8.077, 10.421, 8.288], [7.033, 4.28, 10.685], [2.267, 5.726, 13.308], [0.643, 8.482, 5.65], [5.111, 9.277, 6.211], [0.287, 9.986, 6.209], [4.492, 8.036, 7.094], [2.027, 2.975, 5.55], [0.948, 0.635, 8.834], [1.867, 4.512, 7.51], [8.802, 2.739, 22.026], [8.497, 9.741, 24.168], [0.815, 6.188, 21.892], [4.617, 9.734, 25.654], [6.114, 2.878, 21.709], [10.254, 0.892, 21.62], [9.043, 1.133, 20.014], [8.758, 9.739, 21.882], [5.055, 4.437, 18.003], [6.558, 7.823, 19.711], [5.039, 7.955, 21.561], [0.663, 0.98, 25.265], [2.341, 9.654, 20.442], [7.382, 0.992, 23.885], [8.758, 6.349, 22.034], [8.412, 5.824, 14.472], [5.914, 0.987, 25.278], [7.784, 6.207, 20.26], [3.254, 6.225, 24.174], [3.757, 2.914, 18.696], [1.808, 9.727, 25.692], [6.096, 9.65, 21.589], [4.617, 6.229, 25.656], [4.565, 6.29, 17.447], [1.809, 6.224, 25.693], [0.647, 2.798, 18.713], [7.062, 6.241, 25.706], [1.812, 2.726, 25.692], [0.872, 9.7, 21.948], [4.667, 4.484, 23.691], [0.665, 7.978, 25.269], [4.663, 0.982, 23.693], [0.664, 4.477, 25.268], [2.28, 2.513, 20.061], [0.756, 1.168, 16.508], [4.62, 2.736, 25.648], [6.953, 4.692, 16.872], [7.692, 2.8, 20.266], [10.278, 7.924, 21.68], [1.196, 0.745, 19.998], [5.075, 1.037, 21.59], [8.882, 1.641, 15.973], [10.488, 4.336, 21.725], [9.91, 0.992, 23.681], [3.552, 6.313, 22.005], [9.914, 7.986, 23.686], [4.667, 7.977, 23.696], [9.867, 9.741, 25.639], [5.914, 4.487, 25.28], [8.5, 6.24, 24.174], [3.574, 9.688, 22.054], [7.385, 7.989, 23.888], [7.063, 2.738, 25.7], [7.06, 9.738, 25.698], [6.159, 1.116, 15.636], [4.991, 4.584, 21.501], [3.814, 0.69, 19.944], [2.136, 0.977, 23.877], [9.868, 6.235, 25.647], [0.898, 2.53, 21.832], [8.498, 2.741, 24.17], [3.253, 9.728, 24.175], [3.86, 8.134, 19.832], [7.634, 9.798, 20.014], [4.65, 3.856, 16.057], [9.912, 4.489, 23.685], [2.14, 7.976, 23.884], [7.384, 4.494, 23.89], [2.136, 4.477, 23.879], [3.604, 2.7, 21.819], [9.87, 2.737, 25.641], [5.916, 7.984, 25.283], [3.252, 2.729, 24.17], [8.648, 6.07, 18.248], [3.47, 0.912, 16.707], [1.331, 9.644, 14.782], [4.776, 1.1, 18.101], [10.114, 4.504, 18.226], [10.23, 9.942, 12.71], [6.842, 3.656, 14.439], [6.528, 4.557, 19.788], [5.14, 8.092, 18.108], [2.147, 10.029, 16.497], [7.253, 2.697, 16.357], [6.154, 2.497, 18.022], [1.675, 4.17, 13.483], [4.057, 5.211, 19.79], [6.387, 7.796, 16.424], [5.983, 0.113, 13.95], [10.44, 2.646, 15.195], [4.486, 3.807, 13.407], [1.286, 9.255, 18.096], [6.6, 1.072, 20.18], [7.913, 6.452, 16.279], [2.314, 6.216, 20.246], [3.697, 8.627, 16.65], [3.021, 2.598, 11.751], [6.16, 6.244, 21.719], [0.826, 6.161, 18.591], [9.889, 1.216, 18.042], [4.885, 9.008, 14.022], [8.618, 2.906, 18.199], [9.207, 4.509, 20.175], [5.882, 9.933, 18.421], [10.419, 4.288, 16.27], [10.195, 7.951, 18.154], [9.504, 7.672, 16.352], [9.139, 7.928, 19.974], [4.554, 7.444, 15.213]]}, "structure_after_r2SCAN": {"cell_angstrom": [10.5, 10.5, 31.0], "elements": "Si O O O O Si O Si O O O O O O O O Si O O O O Si Si O Si Si Si Si O O O O O O O O O Si O O O Si Si O O O Si O Si Si Si Si O O Si O O O O O O O Si Si O O Si Si O Si O O Hf O O O Hf O O Hf O Hf Hf Hf O O O Hf Hf Hf O O O O O O O O O O O Hf O Hf Hf O O O Hf Hf O Hf O Hf O O O O O Hf Hf O O O O O Hf O O O O Hf Hf O Hf O O O O O O O Hf Hf O O O Sn Sn O O O Sn Sn Sn O O O O Sn Sn O O O Sn Sn O O O O Sn O O O O O Sn O O Sn", "tags": "111110011001101000000000011101110111111111001001100110110110101100000001212111111121211212121212122122221121111111212222212221112212211122221222111111111111111111111111111111111111", "positions_angstrom": [[2.578, 9.737, 10.988], [2.862, 6.462, 14.565], [1.47, 8.31, 20.007], [3.211, 5.837, 11.918], [3.944, 10.406, 10.472], [8.188, 0.898, 6.942], [1.486, 5.811, 5.294], [4.68, 2.825, 12.066], [2.438, 8.159, 10.726], [5.612, 6.841, 7.29], [10.018, 4.666, 8.553], [8.326, 3.374, 10.097], [0.425, 3.093, 11.223], [2.063, 1.444, 7.914], [7.6, 10.134, 13.008], [3.98, 1.221, 5.965], [5.26, 0.381, 6.536], [0.76, 6.857, 7.609], [5.217, 0.581, 8.136], [10.128, 4.132, 6.046], [8.543, 2.496, 7.269], [6.962, 6.324, 8.089], [1.515, 7.2, 6.203], [6.756, 0.891, 6.13], [4.861, 9.972, 9.244], [2.026, 6.664, 11.138], [9.591, 2.413, 10.5], [1.039, 10.474, 13.33], [9.312, 0.175, 5.968], [5.232, 1.442, 12.642], [7.564, 4.975, 11.957], [1.042, 6.581, 12.464], [3.102, 7.544, 6.416], [8.676, 9.29, 10.614], [9.144, 10.23, 17.969], [2.385, 10.133, 12.522], [6.244, 9.426, 9.86], [1.621, 2.93, 12.291], [1.405, 10.502, 10.204], [10.266, 1.689, 9.207], [6.665, 5.427, 9.457], [5.381, 4.575, 14.436], [1.259, 4.335, 6.007], [4.125, 8.691, 8.551], [1.528, 5.81, 9.875], [7.865, 5.227, 7.223], [2.407, 1.551, 6.283], [9.402, 3.663, 13.47], [8.191, 4.724, 13.428], [0.943, 5.465, 8.43], [9.067, 4.085, 7.302], [7.735, 9.178, 9.288], [5.688, 3.396, 10.895], [0.387, 9.993, 7.833], [8.776, 10.271, 11.932], [1.081, 1.713, 13.383], [1.448, 0.438, 5.587], [8.905, 1.315, 11.453], [5.622, 6.147, 14.248], [7.754, 7.709, 8.521], [1.67, 4.764, 20.03], [8.077, 10.421, 8.288], [7.037, 4.287, 10.579], [2.245, 5.757, 13.281], [0.643, 8.482, 5.65], [5.111, 9.277, 6.211], [0.287, 9.986, 6.209], [4.492, 8.036, 7.094], [2.027, 2.975, 5.55], [0.948, 0.635, 8.834], [1.867, 4.512, 7.51], [8.876, 3.123, 21.655], [8.559, 10.127, 23.796], [0.882, 6.541, 21.551], [4.678, 10.12, 25.282], [6.179, 3.247, 21.327], [10.34, 1.293, 21.257], [9.151, 1.53, 19.63], [8.838, 10.129, 21.516], [5.14, 4.777, 17.706], [6.668, 8.186, 19.339], [5.11, 8.327, 21.222], [0.724, 1.365, 24.893], [2.419, 10.045, 20.04], [7.444, 1.378, 23.512], [8.827, 6.737, 21.679], [8.458, 6.093, 14.195], [5.976, 1.373, 24.906], [7.87, 6.578, 19.914], [3.316, 6.611, 23.802], [3.81, 3.243, 18.255], [1.87, 10.113, 25.32], [6.176, 9.991, 21.239], [4.679, 6.614, 25.283], [4.63, 6.627, 17.087], [1.871, 6.61, 25.32], [0.715, 3.205, 18.379], [7.124, 6.626, 25.334], [1.874, 3.112, 25.319], [0.943, 10.102, 21.541], [4.729, 4.87, 23.318], [0.727, 8.363, 24.897], [4.725, 1.368, 23.321], [0.726, 4.863, 24.896], [2.385, 2.919, 19.676], [0.963, 1.576, 16.26], [4.682, 3.122, 25.275], [7.008, 5.056, 16.581], [7.748, 3.169, 19.886], [10.381, 8.298, 21.328], [1.307, 1.17, 19.629], [5.15, 1.373, 21.206], [9.048, 1.979, 15.721], [10.551, 4.701, 21.368], [9.972, 1.377, 23.309], [3.62, 6.677, 21.644], [9.976, 8.372, 23.313], [4.729, 8.362, 23.324], [9.929, 10.126, 25.267], [5.975, 4.873, 24.908], [8.562, 6.626, 23.801], [3.652, 10.09, 21.672], [7.447, 8.374, 23.516], [7.124, 3.124, 25.328], [7.121, 10.124, 25.325], [6.301, 1.378, 15.608], [5.073, 4.95, 21.16], [3.942, 1.045, 19.519], [2.198, 1.363, 23.505], [9.93, 6.621, 25.274], [0.986, 2.92, 21.485], [8.56, 3.127, 23.797], [3.315, 10.114, 23.803], [3.97, 8.492, 19.473], [7.738, 10.155, 19.666], [4.753, 4.072, 15.819], [9.973, 4.875, 23.312], [2.202, 8.362, 23.512], [7.446, 4.88, 23.517], [2.198, 4.862, 23.506], [3.678, 3.089, 21.422], [9.932, 3.123, 25.269], [5.977, 8.37, 24.91], [3.314, 3.114, 23.798], [8.738, 6.455, 17.898], [3.663, 1.169, 16.196], [1.2, 9.803, 14.756], [4.915, 1.458, 17.634], [10.233, 4.919, 17.898], [10.214, 9.951, 12.628], [6.938, 3.876, 14.244], [6.605, 4.949, 19.451], [5.252, 8.459, 17.798], [2.258, 10.361, 16.262], [7.418, 3.052, 16.163], [6.281, 2.865, 17.837], [1.697, 4.15, 13.43], [4.117, 5.542, 19.44], [6.45, 8.123, 16.111], [6.001, 0.237, 13.989], [10.618, 2.996, 14.931], [4.554, 3.938, 13.225], [1.378, 9.645, 17.878], [6.741, 1.405, 19.904], [7.984, 6.804, 15.966], [2.399, 6.579, 19.902], [3.723, 8.912, 16.451], [3.068, 2.65, 11.634], [6.226, 6.626, 21.361], [0.922, 6.588, 18.218], [10.016, 1.595, 17.716], [4.86, 9.164, 13.906], [8.712, 3.312, 17.863], [9.284, 4.9, 19.812], [5.991, 10.305, 18.094], [10.499, 4.666, 15.949], [10.255, 8.342, 17.775], [9.548, 8.056, 15.983], [9.258, 8.29, 19.62], [4.528, 7.57, 15.075]]}, "run_times": ["melt and quench of 2 cells with the learned potential PET-MAD, 64 runs (180 atoms): 2,368 to 6,278 s each on 4 vCPUs (AMD EPYC, Intel Xeon).", "r²SCAN relaxation, 126 runs (180 atoms): 95 to 953 s each on 16 vCPUs (AMD EPYC, Intel Xeon).", "HSE06 single point, 4 runs (180 atoms): 495 to 912 s each on 16 vCPUs (AMD EPYC, Intel Xeon)."]}